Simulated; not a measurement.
{"formula": "CaGdPt2", "space_group": "P4/mmm", "property": "relaxed structure and formation energy", "method": {"name": "r²SCAN", "program": "our DFT code", "known_error": "On alloys and other crystals with few anions or none in our tests, it missed measured formation enthalpies by 0.05 eV per atom and volumes by 1.5% on average. Its competing phases and elements may have used any of our builds. Put on one zero, their energies agreed within 0.13 meV per atom in nine of ten, but about one magnetic run in fifty ended in another state."}, "notes": ["A learned potential took the relaxation's first steps, and DFT finished it. No distortion of lower symmetry was looked for, except any that an order of spins or orbitals brings, so the crystal may be unstable against one.", "The values with spin–orbit coupling rest on a further run, with no atom moved and the spins started along c. All the others leave it out. In our tests on six compounds, our DFT code and VASP differed by 0.01 eV per atom on average in the coupling's effect on the formation energy.", "The hull is built from a list of measured and predicted phases of these elements, in the same method. Most of those were relaxed by a learned potential and then loosely by DFT, which in a few left the potential's cell as it was.", "In our tests the cohesive energies of 22 transition metals missed by 0.4 eV per atom on average, and a compound carries its elements' errors in proportion.", "The states at the Fermi level are averaged over about 0.1 eV.", "r²SCAN can choose the wrong magnetic order in a metal."], "caution": "Some of these results are doubtful; see the notes after them.", "structure": {"cell": {"a": 3.499, "c": 7.014}, "sites": [["Ca", "1a", 0, 0, 0], ["Gd", "1b", 0, 0, 0.5], ["Pt", "2h", 0.5, 0.5, 0.2657]], "relaxed_in": "r²SCAN", "before_relaxation": {"source": "a calculated one from the Alexandria database", "space_group": "P4/mmm", "cell": {"a": 3.508, "c": 7.057}, "sites": [["Ca", "1a", 0, 0, 0], ["Gd", "1b", 0, 0, 0.5], ["Pt", "2h", 0.5, 0.5, 0.2643]]}}, "values": {"formation_energy_eV_per_atom": -1.103, "energy_above_hull_meV_per_atom": 33, "cohesive_energy_eV_per_atom": 5.47, "band_gap_eV": 0.0, "states_at_fermi_level_per_eV_per_atom": 0.38, "unenhanced_sommerfeld_coefficient_mJ_per_K2_per_mol_of_atoms": 0.9, "density_g_per_cm3": 11.36, "volume_Å3_per_atom": 21.47, "magnetic_order": "antiferromagnetic", "kind_of_order_is_decided_in_this_method": false, "net_moment_μB_per_formula_unit": 0.0, "formation_energy_with_spin_orbit_eV_per_atom": -1.052, "band_gap_with_spin_orbit_eV": 0.0, "states_at_fermi_level_with_spin_orbit_per_eV_per_atom": 0.4, "dimensions_of_bonding": 3, "is_polar": false, "nearest_neighbours_Å": {"Gd–Pt": 2.97, "Ca–Pt": 3.1}, "neighbours": {"Ca": "8 Pt at 3.10 Å, 4 Ca at 3.50 Å and 2 Gd at 3.51 Å", "Gd": "8 Pt at 2.97 Å, 4 Gd at 3.50 Å and 2 Ca at 3.51 Å", "Pt": "4 Gd at 2.97 Å, 4 Ca at 3.10 Å and 5 Pt (1 at 3.29 and 4 at 3.50 Å)"}, "lowest_mixture_of_other_formulas": [{"formula": "CaGd3Pt4", "space_group": "Pm", "share_of_atoms": 0.667, "formation_energy_eV_per_atom": -1.206, "structure_is_by_analogy": true}, {"formula": "CaPt", "space_group": "P6_3/mmc", "share_of_atoms": 0.333, "formation_energy_eV_per_atom": -0.971, "structure_is_by_analogy": true}], "energy_above_that_mixture_meV_per_atom": 25}, "notes_on_the_results": {"notes": ["The formation energy is relative to fcc Ca, ferromagnetic hcp Gd and fcc Pt.", "The crystal lies 33 meV per atom above another structure of this formula, one built by analogy with a form of GdLuPt₂, in space group Pmn2_1. That structure has a formation energy of −1.136 eV per atom and 22.8 Å³ per atom, and is listed with 8 atoms in its primitive cell. On its own mesh of k-points, that structure's gap is zero in r²SCAN.", "The relaxed crystal is itself among the listed phases, one from Alexandria.", "The magnetic order is undecided, since the lowest states are too close to rank with confidence."]}, "run_times": {"relaxation_and_ground_state": ["The learned potential PET-OMat, first guess at the structure, which DFT may not use (4 atoms): 14 s on 4 vCPUs (AMD EPYC).", "Our DFT code, r²SCAN single point, 12 runs (spin-polarised): from 4 s (4 atoms, 100 k-points) to 26 s (16 atoms, 98 k-points, light settings) on 4 vCPUs, summing to 2.2 min.", "Our DFT code, r²SCAN single point, 3 runs (spin-polarised): from 9 s (8 atoms, 1,568 k-points) to 64 s (16 atoms, 784 k-points) on 16 vCPUs, summing to 91 s.", "Our DFT code, r²SCAN relaxation (4 atoms, 432 k-points, spin-polarised, 4 steps): 16 s on 4 vCPUs (Intel Xeon 6975P-C).", "Our DFT code, r²SCAN relaxation, 2 runs (4 atoms, spin-polarised, 5 steps): 17 s (3,136 k-points) and 22 s (2,400 k-points) on 16 vCPUs (AMD EPYC).", "Our DFT code, r²SCAN single point with band energies (16 atoms, 784 k-points, bands at 96 k-points, spin-polarised): 5 s on one H100 GPU.", "Our DFT code, r²SCAN single point with density of states (16 atoms, 81 k-points, 648-point k-mesh for the density of states, spin-polarised): 4 s on one H100 GPU.", "Our DFT code, r²SCAN+SOC single point with density of states (16 atoms, 81 k-points, 648-point k-mesh for the density of states): 31 s on one H100 GPU.", "Together these used 46 vCPU-minutes and 41 s of an H100."]}}